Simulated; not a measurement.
{"formula": "SrBi2Nb2O9", "space_group": "Cmc2_1", "property": "the optical frequencies, with the atoms that move in each", "method": {"name": "lattice dynamics at Γ, starting from the crystal as relaxed in RPBE", "program": "our DFT code", "run_in": "RPBE", "as_run": ["Our DFT code calculated the vibrations at Γ by perturbation theory in RPBE, for the relaxed crystal."], "in_general": "The harmonic frequencies at the zone centre of the primitive cell are calculated in the ground state's own method and magnetic order, for a metal or an insulator. They leave out the longitudinal shift, anharmonicity and the rest of the zone, so they can't show that a crystal is stable. Against 15 or more crystals' measurements, r²SCAN's and HSE06's highest frequency was typically 2 or 3% off, more if soft. Our DFT code gives the force constants, or VASP the forces on displaced atoms, from which our own scripts take them. The scripts impose the crystal's symmetry and the acoustic sum rule, and find the modes."}, "notes": ["Our DFT code calculated the vibrations at Γ by perturbation theory in RPBE, for the relaxed crystal."], "values": {"lowest_optical_vibration_at_Γ_in_cm⁻¹": 34, "highest_vibration_at_Γ_without_the_longitudinal_shift_in_cm⁻¹": 827}, "structure": {"cell": {"a": 25.666, "b": 5.72, "c": 5.809}, "sites": [["Sr", "4a", 0, 0.2511, 0], ["Bi", "8b", 0.2005, 0.2152, 0.1128], ["Nb", "8b", 0.0808, 0.2517, 0.4996], ["O", "4a", 0, 0.3002, 0.4461], ["O", "8b", 0.0653, 0.0222, 0.7241], ["O", "8b", 0.083, 0.4838, 0.1923], ["O", "8b", 0.1524, 0.1823, 0.4523], ["O", "8b", 0.2502, 0.4737, 0.3007]], "relaxed_in": "RPBE", "starting_structure": "a calculated one from the Materials Project"}, "notes_on_the_results": {"notes": ["Optical vibrations at Γ in cm⁻¹, each with the element that has the largest share of its kinetic energy: 34 (44% Bi), 41 (72% Bi), 48 (90% Bi), 49 (44% Bi), 70 (56% Bi), 70 (90% Bi), 79 (95% Bi), 82 (95% Bi), 91 (57% O), 94 (69% Bi), 101 (34% Nb), 103 (67% O), 106 (56% Bi), 120 (69% Bi), 122 (75% Sr), 122 (85% Sr), 125 (64% Sr), 127 (44% O), 133 (83% Bi), 139 (86% O), 141 (58% Sr), 143 (79% O), 143 (49% O), 148 (64% Nb), 155 (44% Sr), 158 (48% O), 162 (49% O), 184 (51% O), 190 (87% O), 205 (45% O), 207 (70% O), 210 (77% O), 219 (53% Nb), 221 (69% O), 224 (98% O), 234 (78% O), 240 (65% Nb), 255 (56% Nb), 256 (85% O), 257 (86% O), 264 (93% O), 266 (90% O), 276 (82% O), 281 (66% O), 283 (81% O), 289 (96% O), 289 (82% O), 292 (89% O), 302 (94% O), 312 (84% O), 323 (82% O), 326 (97% O), 333 (98% O), 343 (60% O), 353 (96% O), 378 (85% O), 386 (99% O), 389 (99% O), 397 (98% O), 401 (97% O), 404 (96% O), 410 (81% O), 414 (100% O), 418 (86% O), 432 (97% O), 458 (98% O), 475 (96% O), 516 (96% O), 527 (93% O), 535 (97% O), 573 (95% O), 583 (82% O), 594 (92% O), 598 (88% O), 600 (94% O), 638 (79% O), 648 (79% O), 700 (98% O), 743 (88% O), 826 (97% O), 827 (97% O). In a polar crystal these are the transverse frequencies.", "Each element's frequency in cm⁻¹, if one of its atoms moved in every primitive cell, all in step, with the other atoms held, as a root mean square over sites and directions: Sr 136, Bi 116, Nb 285 and O 408. The root mean square of all the frequencies at Γ, with the three acoustic ones as zero, is 349 cm⁻¹."]}, "run_times": {"this_calculation": ["Our DFT code, RPBE DFPT Γ-point phonons with their ground state (28 atoms, 48 k-points): 85 s on 16 vCPUs (AMD EPYC)."]}}